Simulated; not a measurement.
{"material": "amorphous SiO₂/largely crystalline HfO₂ with an oxide layer of 75% Ta and 25% Be", "family": "dipole layers between amorphous silica and largely crystalline hafnia", "design": {"dopant": "Ta", "codopant": "Be", "share": 25}, "added_cations_1e14_per_cm2": {"Be": 1.81, "Ta": 5.44}, "method": "Learned potentials made this structure. NEP89 quenched the two films, and PET-MAD relaxed them, and then, with every mass set to 25 u, melted the middle of the stack at 5000 K, held it at 3200 K for 4.5 ps, cooled it to 1400 K in 9 ps and then to 100 K, and relaxed it. r²SCAN at 500 eV (PAW, Γ point, dipole correction) then relaxed it for up to 12 steps, towards 0.12 eV/Å. Atoms tagged 0 stayed where the potentials put them, and those tagged 2 moved as one body. The undoped stacks' and crystalline oxides' values were calculated beforehand in the DFT code, with the same PAW files. A threshold shift is the vacuum step of a blank, which is the same stack with a layer of HfO₂, less this stack's.", "check_against_measurements": "This method missed its check: for six elements, differences between mean shifts were 0.32 V off, where 0.25 was allowed and predicting no change gives 0.44. That supports a large change's direction, and not its size. The other quantities are unchecked. No measured shift was compared for Be.", "limits": "There is no silicon channel, gate metal or fixed charge, and the layer was put at the interface by hand. The potentials have no explicit long-range electrostatics. PET-MAD's energies favour large dipoles more than r²SCAN's do, so it probably exaggerates differences between layers. The slab's free faces can set its gap. The melt's height is fixed by an assumed volume for each oxide, which the added thickness mostly repeats.", "note": "This is one small glass. Its step scatters from glass to glass by 0.6 to 1.2 V, depending on the layer, so only the mean of many is a prediction. A state's shares are as the DFT code divides it among the atoms, and another division would give other shares.", "zero_of_the_shifts": "The blank only adds HfO₂ to HfO₂, which should shift nothing, yet its vacuum step lies 0.26 ± 0.05 V from that of the stack with no layer, for an unknown cause. So the zero of these shifts is unsure by about that much, and those from the blank were mostly more negative than the measured ones. This layer's mean shift is negative from the blank and positive from the stack with no layer, so the calculation doesn't show which way it moves a threshold.", "threshold_shift_of_all_cells_V": {"mean": -0.051, "standard_error": 0.069, "cells": 128, "mean_from_the_stack_with_no_layer": 0.214}, "r2SCAN": {"vacuum_step_hafnia_less_silica_eV": -2.418, "slab_gap_eV": 3.336, "highest_filled_state_shares": {"O": 0.94, "Si": 0.04, "Hf": 0.0, "Ta": 0.0, "Be": 0.02}, "lowest_empty_state_shares": {"O": 0.36, "Si": 0.0, "Hf": 0.11, "Ta": 0.54, "Be": 0.0}, "threshold_shift_V": 0.774, "largest_force_left_eV_per_angstrom": 0.112, "dopants": {"Be": {"effective_coordination_number": 2.83, "oxygen_bond_angstrom": 1.533, "share_of_its_oxygens_on_Si": 0.6, "share_of_its_oxygens_on_Hf": 0.0}, "Ta": {"effective_coordination_number": 4.72, "oxygen_bond_angstrom": 1.911, "share_of_its_oxygens_on_Si": 0.17, "share_of_its_oxygens_on_Hf": 0.54}}, "Si_O_Si_bridges": 44, "oxygens_on_one_Si": 8, "O_O_bonds": 0}, "structure_from_the_learned_potentials": {"cell_angstrom": [10.5, 10.5, 29.0], "elements": "O Si Si O O Si Si O O Si O O Si O O O O O Si O O O O O O O O O Si O O Si O O O Si Si O O O Si O O O Si O O Si O O Si Si Si O Si O O O O Si O O Si Si Si O Si Si O O O O O O Hf O Hf Hf O O O O Hf Hf O Hf O O O O O O Hf Hf O O Hf Hf O O Hf O O Hf Hf O O O O Hf Hf O O Hf O O Hf O O O O O Hf O O Hf O Hf O Hf O O O O Hf O O O Hf O O O O Hf O O O O Ta O Ta O O O Be O O Ta O Be O O Ta Ta Ta O O O O", "tags": "0111010000010110100011110101010100000000111101111010001110010101110110011122112221212211122212112211221222211112112111221212121112222212112211211111111111111111111111111", "positions_angstrom": [[0.079, 10.281, 7.599], [8.127, 3.264, 12.894], [7.145, 5.559, 10.863], [0.83, 3.774, 9.746], [1.404, 2.57, 7.395], [5.897, 3.805, 8.777], [5.028, 10.358, 6.963], [2.867, 2.865, 5.285], [10.083, 4.404, 7.618], [9.795, 4.608, 6.007], [2.537, 8.238, 8.367], [7.874, 4.617, 11.993], [1.362, 2.436, 5.773], [8.071, 8.538, 12.339], [4.283, 0.499, 10.809], [9.0, 10.304, 5.44], [7.858, 6.965, 10.372], [5.268, 10.115, 8.542], [1.043, 3.939, 8.195], [8.203, 4.44, 5.656], [6.564, 9.558, 10.665], [5.736, 6.1, 11.473], [0.612, 2.324, 11.867], [0.692, 8.997, 10.01], [4.459, 1.349, 6.659], [8.714, 9.249, 9.454], [0.972, 0.906, 5.383], [4.387, 8.332, 10.465], [0.024, 10.211, 5.961], [1.483, 4.88, 12.015], [4.045, 9.175, 6.43], [4.394, 2.13, 10.856], [6.815, 3.069, 7.439], [0.403, 8.743, 5.44], [2.076, 5.134, 7.8], [9.358, 0.05, 8.651], [3.682, 5.298, 8.022], [0.218, 3.483, 5.246], [10.279, 6.094, 5.557], [7.656, 1.917, 5.32], [4.713, 7.333, 11.724], [0.883, 7.705, 12.358], [9.365, 3.472, 13.922], [2.959, 2.872, 10.795], [0.621, 7.326, 6.18], [4.682, 5.023, 9.27], [6.863, 2.976, 13.91], [5.075, 9.769, 10.104], [5.049, 2.612, 12.24], [2.228, 7.192, 5.969], [6.952, 8.186, 13.473], [4.264, 2.882, 6.131], [7.805, 0.562, 6.185], [8.265, 0.832, 7.73], [9.929, 1.248, 11.449], [5.343, 2.514, 9.589], [7.09, 4.596, 9.556], [6.435, 10.212, 6.18], [4.238, 3.925, 7.388], [1.759, 6.464, 11.656], [4.31, 6.599, 7.268], [1.483, 6.561, 10.062], [3.308, 7.849, 6.978], [1.504, 3.467, 11.17], [1.144, 7.823, 9.057], [9.801, 1.098, 9.823], [7.058, 3.302, 5.868], [7.852, 8.581, 10.671], [3.282, 6.729, 12.153], [5.545, 3.432, 5.251], [0.199, 7.421, 7.764], [7.12, 6.68, 14.11], [9.818, 7.305, 20.143], [4.903, 7.065, 15.976], [4.336, 3.762, 22.228], [0.454, 3.764, 23.702], [0.883, 8.778, 19.632], [3.244, 0.035, 18.284], [5.752, 5.516, 21.745], [3.222, 5.511, 21.94], [2.896, 0.26, 23.75], [1.862, 7.015, 19.724], [7.0, 2.01, 23.328], [3.375, 3.61, 17.33], [8.474, 5.512, 21.94], [7.001, 9.01, 23.328], [8.527, 7.061, 16.416], [7.432, 9.373, 18.293], [4.799, 3.866, 20.169], [8.146, 7.26, 23.752], [5.705, 3.764, 23.7], [5.749, 2.014, 21.743], [8.527, 7.461, 18.512], [1.751, 9.009, 23.33], [9.958, 8.988, 18.133], [10.092, 3.691, 20.14], [1.751, 5.51, 23.331], [4.338, 7.262, 22.229], [0.047, 1.558, 18.033], [7.274, 4.4, 18.88], [1.751, 2.011, 23.328], [0.455, 0.264, 23.702], [4.229, 5.327, 18.078], [9.588, 3.761, 22.228], [9.587, 7.263, 22.228], [0.454, 7.266, 23.704], [0.5, 2.015, 21.745], [4.926, 9.375, 17.68], [5.459, 2.676, 17.606], [0.627, 5.463, 19.629], [5.922, 8.83, 19.608], [3.223, 9.01, 21.94], [9.663, 0.22, 20.183], [6.387, 10.194, 16.299], [8.146, 0.26, 23.751], [0.312, 1.452, 14.913], [3.626, 7.218, 17.567], [1.827, 4.003, 18.902], [2.896, 7.258, 23.753], [3.222, 2.013, 21.939], [7.162, 7.29, 20.125], [8.473, 9.012, 21.94], [0.982, 2.214, 19.605], [2.897, 3.76, 23.754], [1.98, 6.513, 16.723], [9.586, 0.262, 22.227], [6.525, 6.855, 17.903], [5.443, 2.087, 19.608], [7.397, 1.787, 19.096], [4.336, 0.262, 22.227], [5.704, 0.266, 23.701], [0.502, 5.516, 21.746], [8.473, 2.013, 21.938], [5.704, 7.265, 23.704], [5.806, 5.634, 19.56], [0.501, 9.015, 21.744], [0.251, 8.069, 15.006], [2.771, 0.574, 16.431], [7.001, 5.51, 23.33], [5.751, 9.014, 21.745], [4.541, 7.383, 19.766], [4.775, 0.161, 19.971], [8.147, 3.76, 23.753], [8.988, 0.384, 18.386], [1.703, 3.376, 16.221], [5.346, 0.876, 15.157], [10.32, 10.326, 12.097], [2.05, 9.561, 13.924], [0.147, 6.673, 16.173], [2.339, 8.789, 18.059], [10.444, 3.275, 15.468], [7.72, 1.121, 16.726], [1.819, 0.168, 19.741], [10.06, 6.05, 18.012], [0.448, 9.089, 11.474], [6.802, 4.574, 16.234], [7.035, 9.093, 14.846], [6.696, 6.395, 15.948], [9.16, 3.405, 16.809], [1.047, 8.42, 13.765], [5.429, 8.24, 12.888], [8.538, 1.957, 11.997], [7.37, 3.149, 17.482], [2.026, 0.694, 14.731], [5.023, 2.454, 14.165], [0.137, 5.211, 15.115], [3.162, 1.762, 13.773], [3.33, 2.054, 18.716], [4.316, 3.619, 15.42]]}, "structure_after_r2SCAN": {"cell_angstrom": [10.5, 10.5, 29.0], "elements": "O Si Si O O Si Si O O Si O O Si O O O O O Si O O O O O O O O O Si O O Si O O O Si Si O O O Si O O O Si O O Si O O Si Si Si O Si O O O O Si O O Si Si Si O Si Si O O O O O O Hf O Hf Hf O O O O Hf Hf O Hf O O O O O O Hf Hf O O Hf Hf O O Hf O O Hf Hf O O O O Hf Hf O O Hf O O Hf O O O O O Hf O O Hf O Hf O Hf O O O O Hf O O O Hf O O O O Hf O O O O Ta O Ta O O O Be O O Ta O Be O O Ta Ta Ta O O O O", "tags": "0111010000010110100011110101010100000000111101111010001110010101110110011122112221212211122212112211221222211112112111221212121112222212112211211111111111111111111111111", "positions_angstrom": [[0.079, 10.281, 7.599], [8.416, 3.368, 12.789], [7.234, 5.55, 10.788], [0.92, 3.752, 9.754], [1.404, 2.57, 7.395], [5.892, 3.799, 8.736], [5.028, 10.358, 6.963], [2.867, 2.865, 5.285], [10.083, 4.404, 7.618], [9.795, 4.608, 6.007], [2.537, 8.238, 8.367], [8.117, 4.68, 11.864], [1.362, 2.436, 5.773], [8.23, 8.544, 12.214], [4.376, 0.5, 10.85], [9.0, 10.304, 5.44], [7.87, 6.97, 10.257], [5.268, 10.115, 8.542], [1.043, 3.939, 8.195], [8.203, 4.44, 5.656], [6.636, 9.578, 10.641], [5.844, 6.05, 11.48], [0.8, 2.264, 11.831], [0.645, 8.929, 10.022], [4.459, 1.349, 6.659], [8.725, 9.223, 9.356], [0.972, 0.906, 5.383], [4.488, 8.311, 10.472], [0.024, 10.211, 5.961], [1.603, 4.866, 12.012], [4.045, 9.175, 6.43], [4.528, 2.129, 10.827], [6.815, 3.069, 7.439], [0.403, 8.743, 5.44], [2.076, 5.134, 7.8], [9.358, 0.05, 8.651], [3.682, 5.298, 8.022], [0.218, 3.483, 5.246], [10.279, 6.094, 5.557], [7.656, 1.917, 5.32], [4.84, 7.304, 11.717], [1.058, 7.72, 12.363], [9.686, 3.597, 13.768], [3.115, 2.906, 10.85], [0.621, 7.326, 6.18], [4.684, 5.021, 9.27], [7.183, 3.123, 13.84], [5.134, 9.77, 10.104], [5.383, 2.661, 12.089], [2.228, 7.192, 5.969], [7.152, 8.174, 13.372], [4.264, 2.882, 6.131], [7.805, 0.562, 6.185], [8.265, 0.832, 7.73], [10.079, 1.222, 11.441], [5.352, 2.472, 9.484], [7.098, 4.564, 9.519], [6.435, 10.212, 6.18], [4.238, 3.925, 7.388], [1.886, 6.45, 11.65], [4.31, 6.599, 7.268], [1.574, 6.55, 10.064], [3.308, 7.849, 6.978], [1.638, 3.459, 11.157], [1.154, 7.796, 9.053], [9.86, 1.051, 9.833], [7.058, 3.302, 5.868], [7.898, 8.571, 10.576], [3.41, 6.701, 12.161], [5.545, 3.432, 5.251], [0.199, 7.421, 7.764], [7.4, 6.677, 13.98], [10.448, 7.404, 19.948], [5.277, 7.095, 15.971], [4.994, 3.847, 22.038], [1.112, 3.85, 23.512], [1.446, 8.909, 19.406], [3.814, 0.173, 18.067], [6.409, 5.602, 21.555], [3.88, 5.597, 21.75], [3.554, 0.346, 23.561], [2.463, 7.062, 19.323], [7.657, 2.096, 23.138], [3.825, 3.699, 17.15], [9.131, 5.597, 21.75], [7.658, 9.096, 23.138], [8.973, 7.115, 16.244], [8.015, 9.476, 18.114], [5.377, 3.918, 19.993], [8.803, 7.346, 23.562], [6.363, 3.85, 23.51], [6.406, 2.1, 21.553], [9.07, 7.577, 18.332], [2.409, 9.095, 23.14], [10.533, 9.076, 17.928], [10.684, 3.771, 19.964], [2.408, 5.596, 23.141], [4.995, 7.347, 22.039], [0.627, 1.653, 17.852], [7.731, 4.385, 18.693], [2.408, 2.096, 23.138], [1.112, 0.35, 23.512], [4.744, 5.349, 17.962], [10.245, 3.847, 22.038], [10.244, 7.349, 22.038], [1.112, 7.352, 23.514], [1.158, 2.101, 21.555], [5.518, 9.607, 17.516], [5.972, 2.587, 17.413], [1.129, 5.54, 19.42], [6.488, 8.897, 19.398], [3.881, 9.096, 21.75], [10.289, 0.268, 19.976], [6.868, 10.348, 16.13], [8.804, 0.346, 23.561], [0.705, 1.543, 14.761], [3.893, 7.189, 17.546], [2.336, 4.137, 18.665], [3.553, 7.344, 23.563], [3.88, 2.099, 21.749], [7.765, 7.393, 19.958], [9.13, 9.098, 21.75], [1.599, 2.291, 19.402], [3.554, 3.846, 23.564], [2.377, 6.499, 16.557], [10.244, 0.348, 22.037], [7.045, 6.987, 17.793], [6.104, 2.165, 19.439], [8.021, 1.85, 18.906], [4.993, 0.348, 22.037], [6.362, 0.351, 23.511], [1.159, 5.602, 21.556], [9.13, 2.098, 21.748], [6.362, 7.35, 23.514], [6.346, 5.695, 19.38], [1.158, 9.1, 21.554], [0.712, 8.246, 14.994], [3.221, 0.685, 16.24], [7.659, 5.596, 23.14], [6.409, 9.1, 21.555], [5.111, 7.458, 19.66], [5.378, 0.277, 19.801], [8.804, 3.846, 23.563], [9.559, 0.493, 18.196], [2.127, 3.513, 16.033], [5.794, 0.944, 14.944], [10.448, 10.315, 12.129], [2.445, 9.635, 13.729], [0.537, 6.731, 15.981], [2.878, 8.947, 17.846], [10.902, 3.401, 15.227], [8.271, 1.24, 16.506], [2.416, 0.253, 19.569], [10.51, 6.098, 17.833], [0.491, 9.048, 11.49], [7.215, 4.663, 16.114], [7.322, 9.047, 14.763], [7.06, 6.496, 15.842], [9.665, 3.524, 16.613], [1.42, 8.508, 13.679], [5.603, 8.21, 12.861], [8.726, 1.991, 11.98], [7.859, 3.205, 17.215], [2.406, 0.754, 14.568], [5.376, 2.537, 14.01], [0.591, 5.348, 14.824], [3.504, 1.861, 13.63], [3.752, 2.167, 18.541], [4.714, 3.715, 15.269]]}, "run_times": ["melt and quench of 2 cells with the learned potential PET-MAD, 64 runs (169 atoms): 2,091 to 5,476 s each on 4 vCPUs (AMD EPYC, Intel Xeon).", "r²SCAN relaxation, 128 runs (169 atoms): 141 to 1,250 s each on 16 vCPUs (AMD EPYC, Intel Xeon).", "HSE06 single point, 4 runs (169 atoms): 439 to 1,078 s each on 16 vCPUs (AMD EPYC, Intel Xeon)."]}